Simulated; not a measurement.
{"formula": "La3IrPt", "space_group": "C2/m", "property": "relaxed structure and formation energy", "method": {"name": "r²SCAN", "program": "our DFT code", "known_error": "On alloys and other crystals with few anions or none in our tests, it missed measured formation enthalpies by 0.05 eV per atom and volumes by 1.5% on average. Its competing phases and elements may have used any of our builds. Put on one zero, their energies agreed within 0.13 meV per atom in nine of ten, but about one magnetic run in fifty ended in another state."}, "notes": ["A learned potential took the relaxation's first steps, and DFT finished it. No distortion of lower symmetry was looked for, except any that an order of spins or orbitals brings, so the crystal may be unstable against one.", "The values with spin–orbit coupling rest on a further run, with no atom moved. All the others leave it out. In our tests on six compounds, our DFT code and VASP differed by 0.01 eV per atom on average in the coupling's effect on the formation energy.", "The hull is built from a list of measured and predicted phases of these elements, in the same method. Most of those were relaxed by a learned potential and then loosely by DFT, which in a few left the potential's cell as it was.", "In our tests the cohesive energies of 22 transition metals missed by 0.4 eV per atom on average, and a compound carries its elements' errors in proportion.", "The states at the Fermi level are averaged over about 0.1 eV.", "A label such as La1 counts that element's sites, in the structure's order.", "The formation energy is relative to double hcp La, fcc Ir and fcc Pt.", "Our list of phases has no other structure of this formula, so none was compared."], "structure": {"cell": {"a": 15.131, "b": 4.34, "c": 9.866, "beta": 106.38}, "sites": [["La", "4i", 0.0307, 0, 0.3034], ["La", "4i", 0.3059, 0, 0.3656], ["La", "4i", 0.3552, 0, 0.9978], ["Ir", "4i", 0.1632, 0, 0.8146], ["Pt", "4i", 0.3383, 0, 0.6846]], "relaxed_in": "r²SCAN", "before_relaxation": {"source": "a calculated one from the Alexandria database", "space_group": "C2/m", "cell": {"a": 15.16, "b": 4.343, "c": 9.871, "beta": 106.09}, "sites": [["La", "4i", 0.0299, 0, 0.3046], ["La", "4i", 0.3055, 0, 0.3649], ["La", "4i", 0.3557, 0, 0.996], ["Ir", "4i", 0.1631, 0, 0.8164], ["Pt", "4i", 0.339, 0, 0.6831]]}}, "values": {"formation_energy_eV_per_atom": -0.892, "energy_above_hull_meV_per_atom": 28, "cohesive_energy_eV_per_atom": 5.81, "band_gap_eV": 0.0, "states_at_fermi_level_per_eV_per_atom": 0.67, "unenhanced_sommerfeld_coefficient_mJ_per_K2_per_mol_of_atoms": 1.57, "density_g_per_cm3": 8.59, "volume_Å3_per_atom": 31.08, "magnetic_order": "none", "formation_energy_with_spin_orbit_eV_per_atom": -0.857, "band_gap_with_spin_orbit_eV": 0.0, "states_at_fermi_level_with_spin_orbit_per_eV_per_atom": 0.69, "dimensions_of_bonding": 3, "is_polar": false, "nearest_neighbours_Å": {"La–Ir": 2.83, "La–Pt": 2.92}, "neighbours": {"La1": "1 Ir at 2.83 Å and 2 Pt at 2.92 Å", "La2": "2 Ir at 2.93 Å, 3 Pt (2 at 3.02 and 1 at 3.05 Å) and 1 La at 3.91 Å", "La3": "3 Ir (2 at 2.92 and 1 at 2.96 Å), 1 Pt at 3.03 Å and 3 La (2 at 3.86 and 1 at 3.91 Å)", "Ir": "6 La at 2.83 to 2.96 Å and 1 Pt at 3.25 Å", "Pt": "6 La at 2.92 to 3.05 Å and 1 Ir at 3.25 Å"}, "lowest_mixture_of_other_formulas": [{"formula": "La2Ir", "space_group": "Pnma", "share_of_atoms": 0.6, "formation_energy_eV_per_atom": -0.685, "structure_is_from": "Alexandria"}, {"formula": "LaPt", "space_group": "Cmcm", "share_of_atoms": 0.4, "formation_energy_eV_per_atom": -1.273, "structure_is_from": "the Materials Project"}], "energy_above_that_mixture_meV_per_atom": 28}, "notes_on_the_results": {"notes": ["The relaxed crystal is itself among the listed phases, one from Alexandria.", "No lower state came from starting with parallel or opposed spins."]}, "run_times": {"relaxation_and_ground_state": ["The learned potential PET-MAD, first guess at the structure, which DFT may not use (10 atoms): 9 s on 4 vCPUs (AMD EPYC).", "Our DFT code, r²SCAN single point, 4 runs (10 atoms): from 21 s (120 k-points, light settings) to 54 s (120 k-points, spin-polarised, light settings) on 4 vCPUs, summing to 2.5 min.", "Our DFT code, r²SCAN single point, 7 runs (10 atoms): from 8 s to 22 s (both of those: 120 k-points, spin-polarised, light settings) on 16 vCPUs, summing to 83 s.", "Our DFT code, r²SCAN relaxation (10 atoms, 120 k-points, 6 steps): 29 s on 4 vCPUs (AMD EPYC 9R45).", "Our DFT code, r²SCAN single point with band energies (10 atoms, 144 k-points, bands at 229 k-points): 19 s on 16 vCPUs (AMD EPYC).", "Our DFT code, r²SCAN single point with density of states (10 atoms, 60 k-points, 480-point k-mesh for the density of states): 25 s on 4 vCPUs (AMD EPYC 9R45).", "Our DFT code, r²SCAN+SOC single point with density of states (10 atoms, 60 k-points, 480-point k-mesh for the density of states): 5 s on one H100 GPU.", "Together these used 41 vCPU-minutes and 5 s of an H100."]}}